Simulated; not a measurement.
{"formula": "Ba2MgAsP", "space_group": "Cmc2_1", "property": "Seebeck coefficient against doping and temperature", "of": {"carriers": "electrons"}, "method": {"name": "Boltzmann equation at a constant relaxation time, on r²SCAN's bands with spin–orbit coupling and without rVV10", "program": "The DFT code and BoltzTraP2 26.3.1", "known_error": "In our only tests with gaps over 1 eV in r²SCAN, on three oxides and TiCoSb, whose gaps reach 2.2 eV, it fell short of all 14 measured coefficients, typically by a third. Our checks add no k-points between the lines that a note describes, so a value can occasionally be off by several times what they show, above all where many bands cross near an edge, as in a supercell."}, "notes": ["Each mass is that of one parabolic band with as many electrons and the same conductivity or Seebeck coefficient.", "The values without an axis are for grains of all orientations side by side.", "While one sign of carrier conducts, the coefficient depends on how the relaxation time changes with energy, and not on its length. The second set of values has scattering in proportion to the density of states, which in doped crystals missed measurements by more, nearly always falling short, and sometimes had the wrong sign.", "Doping only moves the Fermi level in the static crystal's bands, which is crude at 10²¹ per cm³. Phonon drag and polarons are left out, and whether the crystal can be so doped or so heated isn't calculated.", "The remaining notes are on the crystal's structure and ground state.", "The gap in r²SCAN+rVV10 is typically 20 to 30% too narrow, by our tests."], "structure": {"cell": {"a": 4.539, "b": 17.186, "c": 7.99}, "sites": [["Ba", "4a", 0, 0.0417, 0], ["Ba", "4a", 0, 0.2008, 0.3191], ["Mg", "4a", 0, 0.4087, 0.1383], ["As", "4a", 0, 0.1686, 0.7116], ["P", "4a", 0, 0.4466, 0.8044]], "relaxed_in": "r²SCAN+rVV10", "starting_structure": "a calculated one, made by putting other elements into a structure from the Materials Project or the Crystallography Open Database and relaxing it with the learned potential PET-OMat"}, "values": {"net_doping_per_cm3": [1e+18, 1e+19, 1e+20, 1e+21], "seebeck_coefficient_microvolt_per_K": {"300 K": [-414, -223, -75, -36], "600 K": [-510, -315, -144, -69], "900 K": [-580, -385, -205, -97]}, "seebeck_coefficient_with_scattering_by_density_of_states_microvolt_per_K": {"300 K": [-366, -178, -43, -12], "600 K": [-452, -256, -83, -2], "900 K": [-503, -306, -121, -6]}, "seebeck_coefficient_by_axis_microvolt_per_K": {"a": {"300 K": [-415, -223, -76, -32], "600 K": [-511, -315, -143, -62], "900 K": [-577, -381, -200, -86]}, "b": {"300 K": [-412, -221, -71, -25], "600 K": [-501, -305, -128, -51], "900 K": [-558, -363, -179, -76]}, "c": {"300 K": [-414, -223, -76, -46], "600 K": [-516, -322, -156, -88], "900 K": [-603, -408, -234, -123]}}, "conductivity_over_relaxation_time_1e18_per_ohm_m_s": {"300 K": [0.059, 0.59, 5.4, 37], "600 K": [0.055, 0.55, 5.1, 36], "900 K": [0.05, 0.49, 4.7, 33]}, "conductivity_over_relaxation_time_by_axis_1e18_per_ohm_m_s": {"a": {"300 K": [0.11, 1.1, 10, 63], "600 K": [0.1, 1.0, 9.5, 61], "900 K": [0.092, 0.91, 8.5, 57]}, "b": {"300 K": [0.03, 0.3, 2.6, 11], "600 K": [0.027, 0.27, 2.4, 10], "900 K": [0.023, 0.22, 2.0, 10]}, "c": {"300 K": [0.039, 0.38, 3.5, 37], "600 K": [0.036, 0.36, 3.4, 35], "900 K": [0.035, 0.35, 3.4, 33]}}, "undoped_seebeck_coefficient_microvolt_per_K": {"600 K": -430, "900 K": -369}, "undoped_seebeck_coefficient_with_scattering_by_density_of_states_microvolt_per_K": {"600 K": -794, "900 K": -613}, "undoped_seebeck_coefficient_by_axis_microvolt_per_K": {"a": {"600 K": -496, "900 K": -419}, "b": {"600 K": -231, "900 K": -207}, "c": {"600 K": -420, "900 K": -362}}, "undoped_conductivity_over_relaxation_time_1e18_per_ohm_m_s": {"600 K": 1.8e-05, "900 K": 0.0022}, "undoped_conductivity_over_relaxation_time_by_axis_1e18_per_ohm_m_s": {"a": {"600 K": 3.3e-05, "900 K": 0.0039}, "b": {"600 K": 9.9e-06, "900 K": 0.0011}, "c": {"600 K": 1.2e-05, "900 K": 0.0016}}, "undoped_carriers_of_each_sign_per_cm3": {"600 K": 230000000000000.0, "900 K": 3.2e+16}, "fermi_level_above_the_conduction_band_bottom_eV": {"300 K": [-0.06, 0.01, 0.13, 0.42], "600 K": [-0.18, -0.05, 0.11, 0.41], "900 K": [-0.32, -0.14, 0.07, 0.38]}, "conductivity_mass_in_electron_masses": {"300 K": [0.48, 0.48, 0.52, 0.76], "600 K": [0.51, 0.51, 0.55, 0.79], "900 K": [0.57, 0.57, 0.61, 0.84]}, "seebeck_mass_in_electron_masses": {"300 K": [0.54, 0.54, 0.56, 1.2], "600 K": [0.57, 0.57, 0.62, 1.2], "900 K": [0.66, 0.66, 0.72, 1.2]}, "highest_power_factor_over_relaxation_time_1e10_W_per_m_K2_s": {"300 K": 5.3, "600 K": 17, "900 K": 32}, "doping_at_that_power_factor_per_cm3": {"300 K": 7e+20, "600 K": 9e+20, "900 K": 1e+21}, "seebeck_coefficient_at_that_power_factor_microvolt_per_K": {"300 K": -44, "600 K": -72, "900 K": -99}, "with_a_coefficient_of_at_least_100_microvolt_per_K": {"highest_power_factor_over_relaxation_time_1e10_W_per_m_K2_s": {"300 K": 3.5, "600 K": 12, "900 K": 32}, "doping_at_that_power_factor_per_cm3": {"300 K": 3e+19, "600 K": 3e+20, "900 K": 9e+20}, "seebeck_coefficient_at_that_power_factor_microvolt_per_K": {"300 K": -136, "600 K": -100, "900 K": -100}}, "gap_of_these_bands_eV": 1.27}, "ground_state": {"method": "r²SCAN+rVV10", "program": "dft", "energy_above_hull_meV_per_atom": 9, "magnetic_order": "none"}, "notes_on_the_results": {"notes": ["The bands have a gap of 1.27 eV, against a gap of 1.29 eV without spin–orbit coupling.", "Within 0.3 eV of their bottom, the conduction bands have minima at the zone-boundary point k = (0, 1, 0) (one valley). Here k is in the reciprocal axes of the conventional cell. Valleys with a barrier of under 15 meV between them count as one. Where two bands cross, the interpolation can make the crossing look like a valley.", "The sums count the calculated bands' states within 1.2 eV of the band edges, with BoltzTraP2's limit on the Fermi function's argument (fd._FD_XMAX) set to 60. For the second set, our script finds the mean squared velocity at each energy in bins of 0.005 meV, on up to eight randomly shifted k-meshes.", "BoltzTraP2 interpolated the bands from 351 k-points that symmetry leaves distinct, and misses further points near the edges by about 1 meV. The crystal's lattice planes lie up to 8.6 Å apart, so each k-point near a band edge was put on a line of 16 across the zone, at right angles to those planes. As a check, the sums were repeated with lines of half as many, and with a Fourier series that is smoother from one line to the next, each time with other random shifts. That changes the given tables of Seebeck coefficients and conductivities by 4% or less, with a coefficient's size taken as at least 86 μV/K and at most 500.", "The undoped values hang on the gap, and the coefficient above all on the assumption that electrons and holes have the same relaxation time. At 600 and 900 K they hold only for a perfect crystal, since a real one's defects can outnumber so few carriers. At 300 K so few carriers cross the gap that they aren't given.", "The highest power factor is sought among the dopings of 10¹⁷ to 10²¹ per cm³ that give the coefficient the carriers' own sign, and leave the Fermi level within 0.5 eV of the gap. At 300, 600 and 900 K its coefficient is under 100 μV/K in size, so the carriers' own conduction of heat would leave a poor thermoelectric."]}, "run_times": {"this_property": ["r²SCAN single point, 2 runs (10 atoms): 9 s (45 k-points) and 19 s (144 k-points) on 4 vCPUs (AMD EPYC).", "r²SCAN single point with band energies, 2 runs (10 atoms, 45 k-points): 15 s (bands at 18 k-points) and 23 s (bands at 62 k-points) on 4 vCPUs (AMD EPYC).", "r²SCAN+SOC single point with band energies, 3 runs (10 atoms, 45 k-points): from 23 s (bands at 44 k-points) to 52 s (bands at 85 k-points) on 16 vCPUs (Intel Xeon), summing to 1.7 min.", "r²SCAN+SOC single point with band energies (10 atoms, 45 k-points, bands at 226 k-points): 3.1 min on 16 vCPUs (Intel Xeon).", "BoltzTraP2, band interpolation and Boltzmann transport, 3 runs (10 atoms, 24 bands): from 16 s (243 irreducible k-points) to 20 s (351 irreducible k-points) on 4 vCPUs (Intel Xeon), summing to 53 s.", "BoltzTraP2, band interpolation and search for valleys (10 atoms, 24 bands, 131 irreducible k-points): 3 s on 4 vCPUs (AMD EPYC).", "Together these used 86 vCPU-minutes."]}}